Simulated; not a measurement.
{"what": "the O 1s XPS line at a defect", "defect": "a dangling bond on O, backed by three Hf", "place": "1.9 Å into the amorphous HfO₂ from interface 1, monolayer WS₂ under amorphous HfO₂", "stack": "amorphous HfO₂ on monolayer WS₂", "series": ["XPS lines: the dangling bonds of one stack, in a stack of amorphous HfO₂ on monolayer WS₂", "XPS lines: the dangling bond left at site 191 in a stack of amorphous HfO₂ on monolayer MoS₂, and in stacks of the same bonding, by the sheet's metal"], "model": "The clean cell has 198 atoms and is 12.7 × 11.0 Å in the plane. It repeats 6 Å of monolayer WS₂ and 13 Å of amorphous HfO₂, with no vacuum. The periodic stack alternates unstrained monolayer WS₂ with amorphous HfO₂, whose outermost O atoms are 11 Å apart, across van der Waals gaps. One S atom has a weak bond of 2.9 Å to an exposed Hf. The oxide's faces have 2.9 hydroxyl groups per nm². The oxide was melted and quenched alone, between flat walls, on the learned potential NEP89, and then annealed on the learned potential PET-MAD, while a restraint kept the film from polarising along the normal. This one was chosen from 8 that r²SCAN+rVV10 relaxed, by their energies, gaps, built-in fields and odd coordinations. It was made with Mo, of which W then replaced all. r²SCAN+rVV10 aged it by keeping whichever of 294 local disturbances lowered it without ordering the glass further, and relaxed its atoms and its period. It is one model of many possible local structures.", "method": "XPS binding energies by ΔSCF in VASP 6.6.1, with plane waves to 420 eV and PAW potentials, in the screened hybrid HSE06, the meta-GGA r²SCAN and the GGA PBEsol, each self-consistent. A binding energy is the total energy with one core electron taken from one atom, less the ground state's, with the atoms held. The valence electrons relax about the hole. The hole is spherical and has no spin, and the other core electrons are frozen, so there are no multiplets, spin–orbit splittings, satellites or widths. The structures were relaxed beforehand in our DFT code's HSE06 with D3(BJ). The runs have the one k-point (¼, ¼, ¼). The electron leaves the cell, and the hole's periodic images are removed by this study's own solution of Komsa and Pasquarello's model, with the layers' calculated optical permittivities. That leaves a lone hole at its nearest interface, with the thick layer on each side going on for ever, and with any layer of under 8.5 Å between them as it is. No layer has free carriers. That model has 0.9 Å of vacuum on each side of the monolayer, which best fitted the calculated potential about holes in such stacks. The defect has the lowest form that a search found near its site, from starts that were built by rule or proposed by learned potentials. It's named as it was built, and its bonds show what it became. Only a few of the added and near atoms have a hole. Most near ones were picked for a bond to an added atom or for the largest change of their potential in our DFT code, so they aren't typical. Each charge has the spin that a search for lower electronic states found in our DFT code, and keeps it with the hole. Of the charges that stayed at the defect, those given are up to three that HSE06 has lowest as the Fermi level crosses the gap of monolayer WS₂, with the one at its top, and the neutral one of a bare O vacancy. None under −4 was tried, and those over +4 only for some impurities and added protons. The defect's own images are removed by that model too, with static permittivities, and its cell is lined up with the clean stack at the far atoms. The PAW files are H, Hf_sv_GW, O, S_GW and W_sv_GW. VASP's warning from BRMIX comes once, as a charged cell's run starts from neutral atoms' densities, and is harmless there. Where mixing didn't settle, a run went on by direct minimisation, and any error from FEXCP is that first try's.", "known_errors": "Against measurements, this study's HSE06 values (r²SCAN's at metals) were off on average by 0.32 eV (28.4%) in 55 shifts of atoms at interfaces or defects (with the right sign in 50 of the 51 of 0.3 eV or more), 0.33 eV (12.1%) in 16 shifts between layers (with the right sign in 16 of the 16 of 0.3 eV or more) and 0.42 eV (42% of a typical shift of 1 eV) in 38 lines counted from another element's or from a metal's Fermi level. Our marks are 25% with nine right signs in ten for each of the first two groups, and 0.5 eV for the third. By those, the first misses. Without GeO₂'s values, whose miss led us to change Ge's PAW file, the first group was 0.29 eV (26.6%) off, and the first misses. 49 more measured values have no calculated one. A measured peak's assignment to a bonding is itself often inferred, and some were measured on another shell, as Ga's and Ge's 3d. Of the shifts in the first two groups, O's 12 were 0.50 eV (32.1%) off. As a test of the frozen core, HSE06's shifts between gas molecules were set against all-electron ΔSCF in PySCF: O 1s was, on average over 15 shifts, 0.02 eV (1%) off. In r²SCAN, a cell of twice the area moved six shifts in three clean stacks by up to 0.04 eV (4% of a shift of 1 eV), and a 4 × 4 mesh of k-points by up to 0.01. A shift between two layers includes this model's interface dipole. Its error can only be judged from the band offsets, which have the functional's own error too. Over this study's defects the size checks average 0.02, 0.03 and 0.07 eV at charges 0, ±1 and ±2 (about 9, 3 and 6% of the initial-state changes), though far-reaching forms have none. At ±3 and ±4, where few have one, the correction for the defect's images averages 0.4 eV (25%). No higher charge has one, so those are the least sure. ", "conventions": "A shift is positive where the binding energy is higher, and counts from a layer's mean line in the clean stack: O 1s from that of the amorphous HfO₂. A mean line is that of the layer's regular inner atoms, with their mean initial state and the mean screening of up to three of them. A shift's initial-state part is that of the core's Kohn–Sham level in the ground state, and its final-state part is the rest, which comes from how the hole is screened. Each binding energy is calculated as a difference from the same line in a gas, and put on an absolute scale by the measured O 1s at 539.9 eV in H₂O (as given in Huang, J. Chem. Theory Comput., 20, 7990, 2024). A shift uses no measured value. The valence edge of monolayer WS₂ is the lone sheet's, at the layer's middle in the clean stack, in each functional's own bands, and a crystal's includes spin–orbit coupling. Its distance from this cell's last filled level is our DFT code's, with r²SCAN's for PBEsol. A measurement from the Fermi level is higher by that level's height over the edge. An IAO charge is an atom's charge in our DFT code's intrinsic atomic orbitals, in HSE06, without the hole. Atoms keep their numbers in the clean stack. A depth counts from the plane that divides two layers, which an interface's own atoms can lie on either side of. Interface 1 is monolayer WS₂ under amorphous HfO₂. Interface 2 is monolayer WS₂ over amorphous HfO₂. Added atoms follow the last. A change is an atom's binding energy with the defect, less its own in the clean stack. Places in Å count from the defect's centre, with z across the layers. A size check is what a cell of twice the area, relaxed again, would add to a line's initial-state part, going by the potential at that atom in our DFT code's HSE06. The values don't include it.", "mean_lines_of_the_clean_stack": [{"line": "O 1s", "layer": "amorphous HfO₂", "inner_atoms": 63, "of_which_a_hole_counts_in_the_mean": 3, "shift_eV": "the zero", "O 1s binding energy from the valence edge of monolayer WS₂, eV": {"HSE06": 528.76, "r²SCAN": 529.04, "PBEsol": 529.35}, "standard_deviation_of_their_initial_state_shifts_in_PBEsol_eV": 0.26, "slope_of_the_layer's_initial_state_shifts_along_z_in_PBEsol_eV_per_nm": 0.07, "part of the line that is screening by the other layers, in the continuum model, eV": 0.0}], "the_same_atoms_in_the_clean_stack": [{"atom": "O155", "place": "1.8 Å into the amorphous HfO₂ from interface 1", "bonds_angstrom": {"H191": 0.967, "Hf59": 2.423, "Hf70": 2.427, "Hf53": 2.492}, "iao_charge": -0.85, "O 1s shift, eV": {"HSE06": 1.84, "r²SCAN": 1.84, "PBEsol": 1.63}, "parts_of_PBEsol's_shift_eV": {"initial_state": 1.09, "final_state": 0.54}}, {"atom": "O110", "place": "4.4 Å into the amorphous HfO₂ from interface 1", "bonds_angstrom": {"Hf53": 1.97, "Hf93": 2.078, "Hf88": 2.122}, "bond_angles_degrees": [95, 105, 108], "iao_charge": -0.7, "O 1s shift, eV": {"HSE06": 0.18, "r²SCAN": 0.17, "PBEsol": 0.17}, "parts_of_PBEsol's_shift_eV": {"initial_state": 0.14, "final_state": 0.03}}], "with_the_defect": [{"charge": "−1", "net_spin_moment_mu_B": 0, "Fermi levels at which our DFT code's HSE06 has it lowest of the charges that stayed at the defect, in eV over the valence edge of monolayer WS₂ where that layer comes nearest, in a gap of 2.07 eV": [0.0, 2.07], "place": "2.0 Å into the amorphous HfO₂ from interface 1", "atoms_with_a_hole": [{"atom": "O155", "which": "0.0 Å from the defect's centre", "place": "2.0 Å into the amorphous HfO₂ from interface 1", "bonds_angstrom": {"Hf59": 2.154, "Hf70": 2.155, "Hf53": 2.305}, "bond_angles_degrees": [102, 113, 135], "iao_charge": -0.88, "O 1s shift, eV": {"HSE06": -0.7, "r²SCAN": -0.67, "PBEsol": -0.67}, "parts_of_PBEsol's_shift_eV": {"initial_state": -0.44, "final_state": -0.23}, "change_eV": {"HSE06": -2.54, "r²SCAN": -2.51, "PBEsol": -2.3}, "parts_of_PBEsol's_change_eV": {"initial_state": -1.54, "final_state": -0.76}, "size_check_eV": 0.0}, {"atom": "O110", "which": "3.8 Å from the defect's centre", "place": "4.4 Å into the amorphous HfO₂ from interface 1", "bonds_angstrom": {"Hf53": 1.998, "Hf93": 2.069, "Hf88": 2.111}, "bond_angles_degrees": [96, 104, 106], "iao_charge": -0.72, "O 1s shift, eV": {"HSE06": -0.15, "r²SCAN": -0.14, "PBEsol": -0.12}, "parts_of_PBEsol's_shift_eV": {"initial_state": -0.15, "final_state": 0.03}, "change_eV": {"HSE06": -0.33, "r²SCAN": -0.31, "PBEsol": -0.29}, "parts_of_PBEsol's_change_eV": {"initial_state": -0.29, "final_state": 0.0}, "size_check_eV": -0.01}], "near_atoms_angstrom": {"O155": [0.0, 0.0, 0.0], "Hf70": [1.56, -1.41, -0.47], "Hf59": [0.66, 1.59, 1.3], "Hf53": [-2.24, -0.17, 0.53], "O120": [-1.48, 1.63, 1.46], "O157": [-1.47, -2.14, 1.17], "O126": [1.5, -2.11, 1.38], "O137": [0.1, -2.91, -0.76], "O180": [-0.45, -0.17, 2.99], "O99": [2.09, 2.31, 0.13], "O128": [3.05, -0.2, -0.78], "O132": [2.11, 0.39, 2.38], "Hf56": [1.3, -1.2, 3.21], "O183": [-3.59, 1.1, -0.31], "H194": [-2.66, 2.62, -0.68], "O110": [-2.97, -0.24, 2.39], "S33": [0.29, 1.49, -3.51]}, "PBEsol's initial-state changes of the near atoms' lines, with no hole, eV": {"O155 1s": -1.54, "Hf70 4f": -0.23, "Hf59 4f": -0.27, "Hf53 4f": -0.19, "O120 1s": -0.15, "O157 1s": -0.22, "O126 1s": -0.27, "O137 1s": -0.22, "O180 1s": -0.26, "O99 1s": -0.22, "O128 1s": -0.26, "O132 1s": -0.15, "Hf56 4f": -0.17, "O183 1s": -0.26, "O110 1s": -0.29, "S33 2p": -0.23}}], "agreement_of_the_functionals_on_the_changes": {"margin": 0.1, "all methods": {"on_each_atom's_sign": {"agree": 2, "disagree": 0}, "on_each_pair's_order": {"agree": 1, "disagree": 0}}, "r²SCAN against HSE06": {"on_each_atom's_sign": {"agree": 2, "disagree": 0}, "on_each_pair's_order": {"agree": 1, "disagree": 0}, "mean_difference": 0.025, "mean_absolute_difference_as_percent_of_the_mean_size": 1.7, "mean_absolute_difference_in_changes_between_atoms_as_percent_of_their_mean_size": 0.5}, "PBEsol against HSE06": {"on_each_atom's_sign": {"agree": 2, "disagree": 0}, "on_each_pair's_order": {"agree": 1, "disagree": 0}, "mean_difference": 0.14, "mean_absolute_difference_as_percent_of_the_mean_size": 9.8, "mean_absolute_difference_in_changes_between_atoms_as_percent_of_their_mean_size": 9.0}}, "median minutes for one hole on 32 CPUs, with each functional starting from the last one's orbitals": {"PBEsol": 4.5, "r²SCAN": 4.7, "HSE06": 25.6}, "run_times": ["single points of the ground state in VASP, in PBEsol, then r²SCAN, then HSE06, 2 runs (197 to 198 atoms): 2,594 to 2,632 s each on 32 vCPUs (AMD EPYC).", "single points with a core hole in VASP, in PBEsol, then r²SCAN, then HSE06, 7 runs (197 to 198 atoms): 1,378 to 3,169 s each on 32 vCPUs (AMD EPYC, Intel Xeon)."]}